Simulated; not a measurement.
{"formula": "Cr2RhIr", "space_group": "Cmmm", "property": "plasma frequency and Fermi velocity", "method": {"name": "r²SCAN", "program": "The DFT code and BoltzTraP2 26.3.1", "known_error": "In our tests on 28 metals, its plasma frequencies missed the measured ones by 13% in the median and were mostly too high, most of all in the magnets Fe and FeSn, at 1.7 and 2.6 times the measured."}, "notes": ["BoltzTraP2 interpolated the bands from 6346 irreducible k-points. The sums over the Fermi surface are at 300 K, without spin–orbit coupling. The plasma frequency is Drude's, unscreened. All electrons are taken to have one mean free path λ, which isn't calculated. Correlations that make electrons heavier are left out.", "These are the figures of the magnetic order that is given, and can change much with that order.", "The remaining notes are on the crystal's structure and ground state.", "r²SCAN puts the magnetic metals Cr, Fe and Co too low in energy beside many of their compounds, so one that has been made can seem unstable, most of all where that element is among its competing phases.", "r²SCAN can give a metal moments that are too large, or that the real one lacks, and can choose the wrong order.", "r²SCAN's large moments on Cr made several metals' volumes over 5% too large in our tests."], "values": {"plasma_frequency_eV": 5.14, "rms_fermi_velocity_1e5_m_per_s": 3.64, "resistivity_times_mean_free_path_1e-16_ohm_m2": 7.93, "lowest_plasma_frequency_eV": 4.93, "highest_plasma_frequency_eV": 5.39, "resistivity_times_mean_free_path_along_best_axis_1e-16_ohm_m2": 6.78, "resistivity_times_mean_free_path_along_worst_axis_1e-16_ohm_m2": 9.0}, "structure": {"cell": {"a": 5.439, "b": 7.368, "c": 2.718}, "sites": [["Cr", "4e", 0.25, 0.25, 0], ["Rh", "2c", 0.5, 0, 0.5], ["Ir", "2d", 0, 0, 0.5]], "relaxed_in": "r²SCAN", "starting_structure": "a calculated one from the Alexandria database"}, "ground_state": {"method": "r²SCAN", "program": "dft", "energy_above_hull_meV_per_atom": 9, "magnetic_order": "antiferromagnetic"}, "notes_on_the_results": {"notes": ["The plasma frequency is 5.39 eV along b, 5.07 along a and 4.93 along c, with a root mean square of 5.14. On their own k-mesh, these sums have 1.04 states per eV and atom at the Fermi level.", "The resistivity times λ is 6.78 × 10⁻¹⁶ Ω m² along b, 8.36 along a and 9.00 along c, with a harmonic mean of 7.93."]}, "run_times": {"this_property": ["r²SCAN single point with band energies, 23 runs (8 atoms, 10×10×10 k-mesh, spin-polarised): from 13 s (bands at 308 k-points) to 65 s (bands at 577 k-points) on 16 vCPUs, summing to 12 min.", "BoltzTraP2, band interpolation and Boltzmann transport, 4 runs (8 atoms, 22 bands): from 13 s (125 irreducible k-points) to 41 s (2,197 irreducible k-points) on 4 vCPUs (Intel Xeon), summing to 93 s.", "BoltzTraP2, band interpolation and Boltzmann transport (8 atoms, 22 bands, 6,346 irreducible k-points): 2.5 min on 32 vCPUs (AMD EPYC).", "Together these used 4.7 vCPU-hours."]}}